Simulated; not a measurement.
{"formula": "SrAg5Al2", "space_group": "Immm", "property": "plasma frequency and Fermi velocity", "method": {"name": "r²SCAN", "program": "The DFT code and BoltzTraP2 26.3.1", "known_error": "In our tests on 28 metals, its plasma frequencies missed the measured ones by 13% in the median and were mostly too high, most of all in the magnets Fe and FeSn, at 1.7 and 2.6 times the measured."}, "notes": ["BoltzTraP2 interpolated the bands from 4063 irreducible k-points. The sums over the Fermi surface are at 300 K, without spin–orbit coupling. The plasma frequency is Drude's, unscreened. All electrons are taken to have one mean free path λ, which isn't calculated. Correlations that make electrons heavier are left out."], "structure": {"cell": {"a": 4.141, "b": 7.495, "c": 10.606}, "sites": [["Sr", "2a", 0, 0, 0], ["Ag", "2d", 0.5, 0, 0.5], ["Ag", "8l", 0, 0.19, 0.3544], ["Al", "4j", 0.5, 0, 0.2533]], "relaxed_in": "r²SCAN", "starting_structure": "a calculated one from the Alexandria database"}, "values": {"plasma_frequency_eV": 5.73, "rms_fermi_velocity_1e5_m_per_s": 8.02, "resistivity_times_mean_free_path_1e-16_ohm_m2": 12.8, "lowest_plasma_frequency_eV": 4.51, "highest_plasma_frequency_eV": 6.31, "resistivity_times_mean_free_path_along_best_axis_1e-16_ohm_m2": 10.8, "resistivity_times_mean_free_path_along_worst_axis_1e-16_ohm_m2": 19.3}, "ground_state": {"method": "r²SCAN", "program": "dft", "energy_above_hull_meV_per_atom": 96, "magnetic_order": "none"}, "notes_on_the_results": {"notes": ["The plasma frequency is 6.31 eV along a, 6.20 along b and 4.51 along c, with a root mean square of 5.73. On their own k-mesh, these sums have 0.40 states per eV and atom at the Fermi level.", "The resistivity times λ is 10.8 × 10⁻¹⁶ Ω m² along b, 11.2 along a and 19.3 along c, with a harmonic mean of 12.8."]}, "run_times": {"this_property": ["r²SCAN single point with band energies (8 atoms, 288 k-points, bands at 98 k-points): 26 s on 4 vCPUs (Intel Xeon).", "r²SCAN single point with band energies, 12 runs (8 atoms, 288 k-points): from 14 s (bands at 560 k-points) to 24 s (bands at 981 k-points) on 16 vCPUs, summing to 3.6 min.", "BoltzTraP2, band interpolation and Boltzmann transport, 4 runs (8 atoms, 6 bands): from 11 s (98 irreducible k-points) to 30 s (1,962 irreducible k-points) on 4 vCPUs (AMD EPYC), summing to 66 s.", "BoltzTraP2, band interpolation and Boltzmann transport (8 atoms, 6 bands, 4,063 irreducible k-points): 60 s on 32 vCPUs (AMD EPYC).", "Together these used 95 vCPU-minutes."]}}